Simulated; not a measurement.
{"formula": "NaV2O5", "space_group": "Pmmn", "property": "relaxed structure and ground state", "method": {"name": "r²SCAN0", "program": "dft", "in_general": "The crystal is relaxed with density functional theory in a plane-wave PAW code, using r²SCAN0, a hybrid of r²SCAN with a quarter of exact exchange, with spin. DFT starts from a learned potential's guess (PET-MAD or PET-OMat) where that lies near the starting structure, and from the starting structure too where the guess goes far. A few collinear magnetic orders are tried wherever a moment survives, and the relaxation keeps the starting symmetry unless such an order lowers it. All this is at 0 K, for perfectly ordered crystals, without zero-point energy, spin–orbit coupling, a Hubbard U or long-range dispersion forces. Here r²SCAN relaxes each crystal first and searches its magnetic orders. r²SCAN0 then relaxes it again on a coarser k-mesh, and its energy is corrected to the usual mesh by the change that r²SCAN shows between the two. In HSE06, where we tested it, that leaves an error of about 2 meV per atom in an insulator, and up to 20 in a metal. Where both functionals give a crystal no moments and a gap of over 0.15 eV, and r²SCAN shows that the coarser mesh displaces its structure, that is corrected in the same way."}, "structure": {"origin_choice": 2, "cell": {"a": 3.573, "b": 11.16, "c": 4.797}, "sites": [["Na", "2a", 0.25, 0.25, 0.1355], ["V", "4e", 0.25, 0.5989, 0.3926], ["O", "2b", 0.25, 0.75, 0.5194], ["O", "4e", 0.25, 0.0721, 0.4857], ["O", "4e", 0.25, 0.6164, 0.0643]], "relaxed_in": "r²SCAN0", "starting_structure": "a measured one from the Crystallography Open Database", "before_relaxation": {"space_group": "Pmmn", "origin_choice": 2, "cell": {"a": 3.61, "b": 11.311, "c": 4.8}, "sites": [["Na", "2a", 0.25, 0.25, 0.1408], ["V", "4e", 0.25, 0.5979, 0.3922], ["O", "2b", 0.25, 0.75, 0.5195], ["O", "4e", 0.25, 0.073, 0.4877], ["O", "4e", 0.25, 0.6145, 0.058]]}}, "values": {"volume_Å3_per_atom": 11.95, "density_g_per_cm3": 3.56, "formation_energy_eV_per_atom": -2.598, "band_gap_eV": 2.43, "least_direct_gap_eV": 2.43, "magnetic_order": "antiferromagnetic", "net_spin_moment_μB_per_formula_unit": 0.0, "largest_atomic_spin_moment_μB": 0.42}, "measured": ["Measured at 295 K: a = 3.610 Å, b = 11.311 Å and c = 4.800 Å (Meetsma et al., Acta Crystallographica C, 1998; COD 2007864). The relaxed volume is 2.4% smaller. In the measured cell, the relaxed fractional coordinates put every atom within 0.04 Å of its measured place."], "notes_on_the_results": {"notes": ["Relaxed NaV₂O₅: space group Pmmn, 16 atoms in the primitive cell, 11.95 Å³ per atom, 3.56 g/cm³", "Neighbours: Na has 8 O (2 at 2.44, 4 at 2.52 and 2 at 2.60 Å). V has 5 O (1 at 1.59 and 4 at 1.79 to 1.96 Å) [VO₅ square pyramid]. O1 has 2 V at 1.79 Å (140° apart) and 2 Na at 2.44 Å. O2 has 3 V (2 at 1.90 and 1 at 1.96 Å) and 1 Na at 2.60 Å. O3 has 1 V at 1.59 Å and 2 Na at 2.52 Å. The shortest V–V distance is 3.02 Å, Na–V 3.34 Å and Na–Na 3.57 Å.", "Formation energy: −2.598 eV per atom, from bcc Na (space group Im-3m), bcc V (space group Im-3m, ferromagnetic in the lowest state that our search found in r²SCAN0, unlike the real metal) and O₂ molecules.", "Magnetism: antiferromagnetic, with no net moment. Spins are opposed in half of the V–V pairs at 3.02 Å and in none at 3.37 Å. The pairs that O bridges at over 140° are V–O–V at 3.37 Å (140°), all parallel. The moments within atomic spheres, whose radii are about 0.4 of each atom's shortest bond and so grow with it, are V ±0.42, O1 ±0.18, O3 ±0.07 μB. r²SCAN searched the magnetic orders from 14 collinear starts, and its best with opposed spins was then relaxed in r²SCAN0, as were parallel spins. In r²SCAN0 it lies 6.8 meV per V below them. In r²SCAN itself, the best order with opposed spins lies 12.4 meV per V below parallel spins.", "r²SCAN had relaxed the crystal to 12.13 Å³ per atom.", "Band gap (r²SCAN0): 2.43 eV, direct. That is in the zone of the magnetic cell, which is twice as large as the crystal's primitive cell and folds its bands. On this structure r²SCAN's gap is 0.90 eV, and its least direct gap is 0.93 eV."]}, "run_times": {"this_calculation": ["r²SCAN single point, 13 runs: from 5 s (16 atoms, 64 k-points, light settings) to 58 s (32 atoms, 18 k-points, spin-polarised) on 4 vCPUs (AMD EPYC), summing to 5.5 min.", "r²SCAN single point, 10 runs (spin-polarised): from 9 s (32 atoms, 32 k-points, light settings) to 46 s (32 atoms, 108 k-points) on 16 vCPUs, summing to 3.3 min.", "r²SCAN relaxation, 2 runs (spin-polarised): 63 s (32 atoms, 48 k-points, 5 steps) and 89 s (16 atoms, 100 k-points, 10 steps) on 16 vCPUs (AMD EPYC).", "r²SCAN0 single point, 5 runs (spin-polarised): from 2.1 min (16 atoms, 36 k-points) to 7.1 min (32 atoms, 18 k-points) on 16 vCPUs, summing to 21 min.", "PBEsol+U single point, 2 runs (spin-polarised): 6 s (16 atoms, 18 k-points) and 18 s (32 atoms, 8 k-points) on 4 vCPUs (AMD EPYC).", "r²SCAN0 relaxation, 2 runs (spin-polarised, 5 steps): 4.1 min (16 atoms, 36 k-points) and 24 min (32 atoms, 18 k-points) on 16 vCPUs.", "r²SCAN single point with band energies, 2 runs (32 atoms, 96 k-points, spin-polarised): 51 s (bands at 43 k-points) and 72 s (bands at 125 k-points) on 16 vCPUs (AMD EPYC).", "r²SCAN0 single point with band energies (32 atoms, 18 k-points, bands at 5 k-points, spin-polarised): 5.8 min on 16 vCPUs (AMD EPYC).", "Together these used 17 vCPU-hours."]}}